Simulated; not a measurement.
{"formula": "SrCa2O3", "space_group": "P-3m1", "property": "point defect", "of": {"defect": "Li on Sr's site"}, "method": {"name": "DD-RSH-CAM supercell at one k-point, with the atoms held where r²SCAN left them after a search in PBEsol, and corrected for its size", "program": "VASP 6.6.1, with our DFT code for the band gap and the permittivities, and pydefect 0.10.1 for the correction", "known_error": "Four deep acceptors' levels were 0.4 to 1.2 eV deeper than measured."}, "notes": ["Charges from +1 to −1 were calculated, in a supercell of 54 atoms whose images lie 10.4 Å apart. There, at one mean-value k-point, away from Γ, VASP relaxed ten defect structures with PBEsol, and then, with r²SCAN, the best at each charge that the defect held. A relaxation stops, often at its first step in the second functional, once it is predicted to gain under 4 meV more in the first or 8 meV in the second, and that gain is counted. One that runs out of steps may have up to 50 meV left. The size correction (after Kumagai and Oba) uses a static permittivity of 15.2 to 15.3 by axis.", "This Li has no valence electron left to give once the defect's charge is −1, so at +1 the further holes are on the host's atoms. Only the nearest neighbours are listed, so longer bonds may be left out.", "The remaining notes are on the crystal's structure and ground state.", "The gap in r²SCAN is typically 20 to 30% too narrow, by our tests."], "caution": "Some of these results are doubtful; see the notes after them.", "structure": {"cell": {"a": 3.474, "c": 8.536}, "sites": [["Sr", "1a", 0, 0, 0], ["Ca", "2d", "1/3", "2/3", 0.3401], ["O", "1b", 0, 0, 0.5], ["O", "2d", "1/3", "2/3", 0.8198]], "relaxed_in": "r²SCAN", "starting_structure": "a calculated one from the Open Quantum Materials Database"}, "values": {"host_band_gap_eV": 6.66, "stable_charges": [1, 0, -1], "further_charges_may_be_stable": true, "transition_levels": [{"charges": "+1/0", "above_valence_band_eV": 1.23, "below_conduction_band_eV": 5.43}, {"charges": "0/-1", "above_valence_band_eV": 1.84, "below_conduction_band_eV": 4.82}]}, "ground_state": {"method": "r²SCAN", "program": "our DFT code", "energy_above_hull_meV_per_atom": 25, "magnetic_order": "none"}, "notes_on_the_results": {"notes": ["VASP then ran DD-RSH-CAM on three of the defect's structures and on the perfect cell, with the atoms held. Those are the states that were stable in r²SCAN or might become so, and the hybrid hasn't tested any other charge. The valence-band top is the perfect cell's highest level, moved by r²SCAN's step from its k-point to the true top, and the gap of 6.7 eV is DD-RSH-CAM's by our DFT code. DD-RSH-CAM's share of exact exchange falls from 100% at short range to 28% at long range, which is the inverse of the crystal's electronic permittivity, and is half way between at 0.3 Å.", "As the Fermi level rises through the gap, the defect's charge goes from +1 to 0, then −1. (+1/0) lies 1.23 eV above the valence-band top and 5.43 eV below the conduction-band bottom. (0/−1) lies 1.84 eV above the valence-band top and 4.82 eV below the conduction-band bottom.", "Counting from the valence-band top, the study from r²SCAN's energies, in HSE06's gap of 5.0 eV, has (0/−1) at 0.93 eV. That puts (0/−1) 4.07 eV below HSE06's conduction-band bottom. That study's energy at a charge of 0 isn't plain r²SCAN's, whose self-interaction tends to spread a carrier. The trapped hole's energy is taken from its orbital, as calculated in the same structure without that carrier.", "At a charge of −1, it has 3 O at 2.10 to 2.13 Å, where Sr had 6 O at 2.53 Å (of which 3 O are now 3.13 Å away), and lies 0.7 Å off the site. At a charge of 0, with one unpaired electron and 87% of the atoms' spin on one O, it has 3 O at 2.04 to 2.07 Å, where Sr had 6 O at 2.53 Å (of which 3 O are now 3.18 to 3.21 Å away), and lies 0.8 Å off the site. At a charge of +1, it has 5 O at 2.06 to 2.26 Å, where Sr had 6 O at 2.53 Å (of which 1 O is now 3.15 Å away), and lies 0.5 Å off the site, and 2 O atoms have moved 1.0 Å towards the defect's site, and two O have formed a bond of 1.56 Å.", "At a charge of +1, DD-RSH-CAM leaves a force of 1.3 eV/Å, net of any in the perfect cell, on an atom, so that state might gain up to some tenths of an eV by relaxing. With self-interaction taken out, the study in r²SCAN traps a hole 0.93 eV from the valence-band top, at a charge of 0. Methods can differ by half an eV or more on such a carrier, even on one structure.", "No starting structure put a second hole into the first one's distortion, so a state with two may lie lower than any here, which would deepen its level or add one.", "In the study in r²SCAN, the last hole at a charge of +1 is bound hardly more deeply, if at all, than one that traps itself in the perfect crystal, which gains perhaps 0.26 eV with its self-interaction avoided. So it may belong or pass to the host, and that charge may not be stable. In our tests on nine oxides of Zn, Cd or main-group metals, DD-RSH-CAM's gap was always wider than the measured one, by 0.7 eV on average. So this gap may be too wide, and levels may lie nearer one edge or both than is given."]}, "run_times": {"this_property": ["Our DFT code, r²SCAN DFPT permittivity and Born charges with their ground state (6 atoms, 144 k-points, further k-points of its own for the field's response): 25 s on 4 vCPUs (AMD EPYC 7R13).", "Our DFT code, RPA@r²SCAN dielectric matrix at one q-point with its ground state (6 atoms, 9 k-points, 801 empty bands, 150 eV screening cutoff): 5 s on 4 vCPUs (AMD EPYC).", "Our DFT code, DD-RSH-CAM single point (6 atoms, 81 k-points): 14 s on 16 vCPUs (Intel Xeon).", "Our DFT code, DD-RSH-CAM's screened stand-in single point with band energies (6 atoms, 81 k-points, bands at 1 k-point): 14 s on 16 vCPUs (AMD EPYC).", "Our DFT code, r²SCAN single point (6 atoms, 144 k-points): 4 s on 4 vCPUs (AMD EPYC).", "Our DFT code, HSE06 single point with band energies (6 atoms, 81 k-points, bands at 1 k-point): 15 s on 16 vCPUs (AMD EPYC).", "Our DFT code, r²SCAN single point with band energies (6 atoms, 243 k-points, bands at 4 k-points): 5 s on 4 vCPUs (AMD EPYC).", "Our DFT code, r²SCAN DFPT Γ-point phonons, permittivity and Born charges with their ground state (6 atoms, 144 k-points, further k-points of its own for the field's response): 31 s on 4 vCPUs (AMD EPYC).", "pydefect, finite-size charge corrections, 16 runs: 2 to 3 s each on 4 vCPUs (AMD EPYC), summing to 34 s.", "Its runs, timed or not, include those on the perfect crystal, and the semilocal search for the defect's structures."]}}